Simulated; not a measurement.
{"material": "amorphous SiO₂/largely crystalline HfO₂ with an oxide layer of 50% Dy and 50% Sm", "family": "dipole layers between amorphous silica and largely crystalline hafnia", "design": {"dopant": "Dy", "codopant": "Sm", "share": 50}, "added_cations_1e14_per_cm2": {"Dy": 3.63, "Sm": 3.63}, "method": "Learned potentials made this structure. NEP89 quenched the two films, and PET-MAD relaxed them, and then, with every mass set to 25 u, melted the middle of the stack at 5000 K, held it at 3200 K for 4.5 ps, cooled it to 1400 K in 9 ps and then to 100 K, and relaxed it. r²SCAN in our DFT code at 500 eV (PAW, Γ point, dipole correction) then relaxed it for up to 12 steps, towards 0.12 eV/Å. Atoms tagged 0 stayed where the potentials put them, and those tagged 2 moved as one body. The undoped stacks' and crystalline oxides' values were calculated beforehand in our DFT code, with the same PAW files. A threshold shift is the vacuum step of a blank, which is the same stack with a layer of HfO₂, less this stack's. The learned potential is poor for open 4f shells, so it melted Y in place of Dy, and only the DFT relaxation tells the two apart. There Dy is trivalent, with its 4f electrons held in the core, so their levels are left out of the gap. The learned potential is poor for open 4f shells, so it melted Y in place of Sm, and only the DFT relaxation tells the two apart. There Sm is trivalent, with its 4f electrons held in the core, so their levels are left out of the gap.", "check_against_measurements": "This method missed its check: for six elements, differences between mean shifts were 0.32 V off, where 0.25 was allowed and predicting no change gives 0.44. That supports a large change's direction, and not its size. The other quantities are unchecked. Measured with Dy alone, in other stacks: about −0.25 V from a 1 nm cap, of which an unknown share reached the interface (Van Elshocht et al., Journal of Vacuum Science and Technology B 27, 209, 2009). No measured shift was compared for Sm.", "limits": "There is no silicon channel, gate metal or fixed charge, and the layer was put at the interface by hand. The potentials have no explicit long-range electrostatics. PET-MAD's energies favour large dipoles more than r²SCAN's do, so it probably exaggerates differences between layers. The slab's free faces can set its gap. The melt's height is fixed by an assumed volume for each oxide, which the added thickness mostly repeats.", "note": "This is one small glass. Its step scatters from glass to glass by 0.6 to 1.2 V, depending on the layer, so only the mean of many is a prediction. A state's shares are as our DFT code divides it among the atoms, and another division would give other shares.", "caution": "Some of these results are doubtful; see the notes after them.", "zero_of_the_shifts": "The blank only adds HfO₂ to HfO₂, which should shift nothing, yet its vacuum step lies 0.26 ± 0.05 V from that of the stack with no layer, for an unknown cause. So the zero of these shifts is unsure by about that much, and those from the blank were mostly more negative than the measured ones.", "threshold_shift_of_all_cells_V": {"mean": -0.524, "standard_error": 0.077, "cells": 128, "mean_from_the_stack_with_no_layer": -0.259}, "r2SCAN": {"vacuum_step_hafnia_less_silica_eV": -3.225, "slab_gap_eV": 2.663, "highest_filled_state_shares": {"Si": 0.05, "O": 0.94, "Hf": 0.0, "Dy": 0.0, "Sm": 0.01}, "lowest_empty_state_shares": {"Si": 0.0, "O": 0.4, "Hf": 0.6, "Dy": 0.0, "Sm": 0.0}, "threshold_shift_V": 1.133, "largest_force_left_eV_per_angstrom": 0.121, "dopants": {"Dy": {"effective_coordination_number": 4.69, "oxygen_bond_angstrom": 2.242, "share_of_its_oxygens_on_Si": 0.56, "share_of_its_oxygens_on_Hf": 0.39}, "Sm": {"effective_coordination_number": 5.81, "oxygen_bond_angstrom": 2.323, "share_of_its_oxygens_on_Si": 0.67, "share_of_its_oxygens_on_Hf": 0.33}}, "Si_O_Si_bridges": 41, "oxygens_on_one_Si": 14, "O_O_bonds": 0}, "structure_from_the_learned_potentials": {"cell_angstrom": [10.5, 10.5, 29.0], "elements": "Si O Si Si Si O O O O Si O O Si O O O O O Si O O Si O O Si Si O Si O Si O O O O Si O O Si O Si O O O Si Si O Si Si Si O Si O O O Si O O O O O O O O Si O O O O O Si O O O Hf Hf Hf Hf Hf Hf O Hf O Hf O O O O O Hf Hf O O O O Hf O O O Hf O O O O O Hf O O O O Hf Hf Hf Hf O O O O O O O O Hf O Hf O O O Hf O O O O Hf O O O O Hf O Hf O O Hf O O O Dy O O Sm O Dy O O O Sm Sm O O Dy Sm O O Dy", "tags": "11110110001110111110001100100110001001000111100100111100011001000011011112122121111121212221122221111212121121221211221111211221112211222222122211111111111111111111", "positions_angstrom": [[7.492, 9.768, 13.163], [9.773, 5.418, 12.839], [9.422, 8.219, 15.25], [2.224, 7.207, 9.406], [8.864, 7.868, 6.25], [8.746, 0.94, 9.745], [1.455, 6.032, 10.144], [5.533, 2.681, 6.587], [7.373, 4.471, 5.948], [2.384, 2.802, 8.803], [4.378, 8.198, 11.948], [9.26, 3.916, 10.218], [5.72, 4.734, 13.602], [10.433, 10.126, 8.478], [5.178, 10.186, 10.442], [6.332, 7.946, 9.829], [8.744, 8.759, 10.223], [3.165, 1.42, 9.507], [7.887, 7.65, 9.34], [9.747, 3.645, 5.299], [7.304, 3.575, 8.392], [9.928, 2.061, 5.679], [8.712, 8.62, 16.68], [0.732, 2.621, 13.115], [4.35, 5.27, 8.707], [6.373, 3.944, 7.098], [2.371, 8.488, 10.428], [0.784, 9.171, 7.466], [3.167, 4.187, 8.588], [1.951, 7.873, 14.67], [9.032, 6.686, 15.047], [6.188, 0.344, 5.569], [8.029, 0.079, 7.414], [1.421, 7.861, 8.152], [8.949, 5.316, 14.147], [2.064, 2.247, 7.34], [4.922, 0.519, 7.921], [4.843, 3.51, 11.041], [10.311, 8.581, 6.329], [8.949, 4.845, 6.08], [3.718, 6.763, 8.787], [0.509, 8.51, 15.172], [9.298, 4.091, 15.178], [8.524, 4.567, 8.998], [4.745, 0.954, 9.493], [1.906, 10.106, 6.783], [2.13, 1.106, 6.206], [9.203, 10.272, 10.813], [5.07, 1.144, 6.421], [5.334, 5.141, 7.439], [5.634, 8.743, 11.037], [6.69, 8.589, 12.364], [5.466, 2.25, 10.148], [8.069, 6.064, 9.566], [7.746, 10.481, 5.808], [3.649, 1.097, 5.623], [9.071, 6.394, 5.575], [5.055, 4.855, 10.116], [5.851, 3.8, 12.313], [9.815, 1.931, 7.308], [0.899, 1.515, 5.208], [3.374, 3.195, 11.584], [9.45, 4.824, 7.637], [9.256, 0.728, 8.247], [8.181, 7.773, 7.735], [7.981, 8.925, 5.369], [7.161, 6.631, 18.289], [0.182, 10.433, 11.328], [8.751, 1.072, 5.091], [2.79, 8.754, 11.954], [8.642, 9.219, 14.22], [1.189, 2.871, 9.851], [5.34, 6.256, 20.159], [7.138, 9.129, 23.48], [5.223, 7.589, 17.955], [8.888, 6.545, 22.381], [5.386, 1.293, 22.378], [3.704, 4.863, 19.753], [5.386, 6.542, 22.382], [5.222, 6.65, 16.186], [7.099, 5.054, 19.71], [6.375, 10.294, 14.218], [8.975, 2.218, 18.474], [1.943, 8.947, 20.186], [1.885, 10.424, 23.849], [8.838, 3.767, 19.838], [0.141, 5.136, 21.902], [1.938, 3.729, 19.839], [0.138, 9.132, 23.48], [1.886, 6.543, 22.385], [0.134, 10.386, 21.896], [0.289, 8.704, 18.326], [7.101, 3.585, 17.964], [3.635, 10.381, 21.894], [0.138, 3.88, 23.482], [7.138, 2.406, 22.09], [1.885, 2.73, 23.906], [3.529, 6.206, 18.173], [9.074, 7.476, 18.45], [0.191, 6.206, 18.266], [8.914, 6.27, 20.202], [8.888, 7.981, 23.908], [7.296, 5.03, 14.078], [5.386, 10.422, 23.851], [7.102, 10.18, 19.914], [0.138, 7.662, 22.09], [7.218, 0.901, 18.353], [8.942, 1.026, 20.245], [8.885, 10.422, 23.855], [3.648, 10.069, 19.793], [8.888, 1.294, 22.38], [3.638, 9.129, 23.479], [0.182, 10.134, 19.793], [1.887, 7.983, 23.909], [5.37, 1.023, 20.227], [8.721, 9.001, 19.708], [7.139, 10.379, 21.895], [3.636, 7.656, 22.093], [5.623, 1.618, 16.465], [1.911, 6.232, 20.259], [5.519, 9.012, 19.568], [5.402, 2.255, 18.468], [0.137, 2.414, 22.088], [1.857, 2.232, 18.358], [3.688, 0.95, 18.287], [7.138, 7.656, 22.091], [8.884, 5.172, 23.852], [1.876, 7.528, 18.708], [8.708, 1.741, 16.294], [5.605, 9.168, 16.676], [5.387, 2.73, 23.905], [3.633, 5.129, 21.899], [0.146, 4.796, 19.732], [5.452, 3.747, 19.91], [7.135, 5.13, 21.896], [3.636, 2.407, 22.091], [5.385, 5.171, 23.854], [3.636, 3.878, 23.482], [8.889, 2.73, 23.908], [1.884, 1.295, 22.377], [5.213, 3.883, 14.926], [5.387, 7.981, 23.905], [7.137, 3.878, 23.48], [1.887, 5.173, 23.861], [4.836, 6.051, 13.59], [1.907, 0.985, 20.145], [3.746, 5.142, 16.077], [2.033, 1.8, 16.316], [2.194, 6.465, 15.417], [5.143, 8.012, 14.355], [2.031, 7.778, 13.048], [1.802, 1.423, 11.559], [3.75, 3.544, 17.975], [2.853, 10.256, 12.464], [0.15, 3.426, 18.058], [7.312, 10.449, 16.24], [7.199, 3.362, 15.796], [3.193, 8.901, 15.079], [8.187, 0.181, 12.082], [0.2, 2.404, 15.081], [0.485, 4.492, 11.263], [0.133, 0.956, 18.296], [3.395, 8.788, 18.107], [3.797, 0.26, 16.194]]}, "structure_after_r2SCAN": {"cell_angstrom": [10.5, 10.5, 29.0], "elements": "Si O Si Si Si O O O O Si O O Si O O O O O Si O O Si O O Si Si O Si O Si O O O O Si O O Si O Si O O O Si Si O Si Si Si O Si O O O Si O O O O O O O O Si O O O O O Si O O O Hf Hf Hf Hf Hf Hf O Hf O Hf O O O O O Hf Hf O O O O Hf O O O Hf O O O O O Hf O O O O Hf Hf Hf Hf O O O O O O O O Hf O Hf O O O Hf O O O O Hf O O O O Hf O Hf O O Hf O O O Dy O O Sm O Dy O O O Sm Sm O O Dy Sm O O Dy", "tags": "11110110001110111110001100100110001001000111100100111100011001000011011112122121111121212221122221111212121121221211221111211221112211222222122211111111111111111111", "positions_angstrom": [[7.464, 9.715, 12.996], [9.621, 5.775, 12.592], [9.563, 8.23, 15.072], [2.246, 7.238, 9.398], [8.864, 7.868, 6.25], [8.778, 0.941, 9.751], [1.517, 6.063, 10.156], [5.533, 2.681, 6.587], [7.373, 4.471, 5.948], [2.384, 2.802, 8.803], [4.454, 8.118, 11.844], [9.249, 3.86, 10.189], [5.749, 4.646, 13.433], [10.433, 10.126, 8.478], [5.189, 10.166, 10.421], [6.351, 7.927, 9.708], [8.772, 8.744, 10.217], [3.197, 1.431, 9.521], [7.931, 7.629, 9.319], [9.747, 3.645, 5.299], [7.304, 3.575, 8.392], [9.928, 2.061, 5.679], [9.006, 8.627, 16.547], [0.902, 2.724, 13.004], [4.35, 5.27, 8.707], [6.373, 3.944, 7.098], [2.39, 8.514, 10.452], [0.784, 9.171, 7.466], [3.167, 4.187, 8.588], [2.14, 8.08, 14.735], [9.218, 6.672, 15.016], [6.188, 0.344, 5.569], [8.029, 0.079, 7.414], [1.421, 7.861, 8.152], [8.927, 5.464, 13.933], [2.064, 2.247, 7.34], [4.922, 0.519, 7.921], [4.972, 3.446, 10.976], [10.311, 8.581, 6.329], [8.949, 4.845, 6.08], [3.718, 6.763, 8.787], [0.607, 8.643, 14.904], [9.397, 4.147, 14.782], [8.526, 4.552, 8.985], [4.768, 0.94, 9.469], [1.906, 10.106, 6.783], [2.13, 1.106, 6.206], [9.26, 10.256, 10.774], [5.07, 1.144, 6.421], [5.334, 5.141, 7.439], [5.666, 8.7, 10.917], [6.75, 8.5, 12.215], [5.565, 2.214, 10.055], [8.111, 6.051, 9.584], [7.746, 10.481, 5.808], [3.649, 1.097, 5.623], [9.071, 6.394, 5.575], [5.053, 4.836, 10.105], [6.1, 3.802, 12.132], [9.815, 1.931, 7.308], [0.899, 1.515, 5.208], [3.597, 3.044, 11.68], [9.45, 4.824, 7.637], [9.256, 0.728, 8.247], [8.181, 7.773, 7.735], [7.981, 8.925, 5.369], [7.607, 6.266, 17.894], [0.222, 10.419, 11.35], [8.751, 1.072, 5.091], [2.911, 8.737, 11.952], [8.58, 9.104, 14.086], [1.222, 2.84, 9.879], [5.73, 5.986, 19.726], [7.537, 8.839, 23.073], [5.645, 7.196, 17.694], [9.287, 6.255, 21.974], [5.785, 1.003, 21.972], [4.054, 4.556, 19.392], [5.785, 6.252, 21.975], [5.504, 6.206, 15.949], [7.497, 4.748, 19.34], [6.295, 10.278, 13.984], [9.361, 1.967, 18.124], [2.316, 8.692, 19.723], [2.284, 10.134, 23.442], [9.258, 3.488, 19.499], [0.54, 4.846, 21.495], [2.273, 3.435, 19.476], [0.536, 8.842, 23.074], [2.285, 6.253, 21.978], [0.532, 10.095, 21.49], [0.68, 8.414, 17.895], [7.442, 3.338, 17.754], [4.034, 10.09, 21.488], [0.536, 3.589, 23.076], [7.537, 2.116, 21.684], [2.283, 2.44, 23.499], [3.85, 5.805, 17.818], [9.459, 7.197, 18.057], [0.525, 5.901, 17.842], [9.318, 5.996, 19.824], [9.287, 7.69, 23.501], [7.253, 5.233, 13.959], [5.785, 10.132, 23.444], [7.541, 9.873, 19.522], [0.537, 7.372, 21.684], [7.571, 0.71, 18.054], [9.364, 0.741, 19.851], [9.284, 10.132, 23.448], [4.035, 9.781, 19.313], [9.287, 1.004, 21.973], [4.036, 8.839, 23.072], [0.596, 9.84, 19.358], [2.286, 7.693, 23.502], [5.693, 0.715, 19.832], [9.159, 8.704, 19.374], [7.538, 10.089, 21.488], [4.035, 7.365, 21.686], [5.97, 1.534, 16.16], [2.262, 5.966, 19.845], [5.985, 8.727, 19.214], [5.732, 1.984, 18.184], [0.535, 2.123, 21.681], [2.264, 1.99, 17.999], [3.997, 0.622, 17.713], [7.537, 7.366, 21.685], [9.283, 4.881, 23.445], [2.27, 7.222, 18.204], [9.033, 1.704, 16.004], [6.126, 8.648, 16.346], [5.786, 2.44, 23.498], [4.032, 4.838, 21.492], [0.523, 4.552, 19.335], [5.806, 3.46, 19.631], [7.533, 4.84, 21.49], [4.035, 2.116, 21.684], [5.784, 4.881, 23.448], [4.034, 3.588, 23.075], [9.287, 2.44, 23.501], [2.283, 1.005, 21.97], [5.306, 3.615, 14.649], [5.786, 7.691, 23.498], [7.536, 3.587, 23.073], [2.286, 4.882, 23.455], [4.632, 5.788, 13.55], [2.335, 0.719, 19.741], [3.829, 4.965, 15.713], [2.421, 2.018, 15.863], [2.41, 6.793, 15.709], [5.249, 7.851, 14.3], [2.335, 7.741, 13.153], [1.863, 1.404, 11.507], [4.11, 3.226, 17.701], [2.968, 10.244, 12.494], [0.518, 3.191, 17.621], [7.523, 10.322, 15.943], [7.391, 3.348, 15.554], [3.354, 9.142, 15.084], [8.216, 0.178, 12.024], [0.396, 2.546, 14.987], [0.472, 4.525, 11.274], [0.546, 0.706, 17.872], [3.914, 8.342, 17.87], [4.084, 0.733, 15.304]]}, "notes_on_the_results": {"known_limit": "Where our DFT code holds a lanthanide's 4f shell in the core, it uses pslibrary's PAW files with an added f projector. That projector was set by agreement with VASP, so a repeat in VASP isn't wholly independent. "}, "run_times": ["melt and quench of 2 cells with the learned potential PET-MAD, 64 runs (164 atoms): 3,714 to 6,602 s each on 4 vCPUs (AMD EPYC).", "r²SCAN relaxation in our DFT code, 128 runs (164 atoms): 125 to 1,239 s each on 16 vCPUs (AMD EPYC, Intel Xeon).", "HSE06 single point in our DFT code, 4 runs (164 atoms): 522 to 854 s each on 16 vCPUs (AMD EPYC, Intel Xeon)."]}